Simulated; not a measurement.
{"material": "amorphous Hf₅₁Sc₄₉ oxide", "nominal_atomic_percent": {"Hf": 18.51, "O": 63.7, "Sc": 17.79}, "how_its_cells_were_made": "The learned potential PET-MAD-S 1.6 cooled 6 melts of about 101 atoms (starting temperature 3900 to 4400 K) at 86 to 97 K/ps, with its pressure corrected to DFT's, to 45% of their starting temperature, and then to 300 K in a few ps. VASP, in r²SCAN+rVV10 without spin, then relaxed each glass's atoms and volume at 0 K. Springs kept the hot anions from pairing. So fast a quench leaves more disorder than a real glass has, and the composition may really crystallise or unmix.", "cell": "Number 1 of 6. One cell's values scatter about the glass's.", "atoms_in_the_cell": {"Hf": 19, "O": 65, "Sc": 18}, "structure": {"method": "A learned potential's quench, last relaxed in r²SCAN+rVV10 by our DFT code.", "cubic_cell_side_angstrom": 10.637, "positions_angstrom": {"Hf": [[6.72, 2.33, 2.52], [1.32, 10.16, 1.43], [4.27, 7.81, 3.07], [9.36, 9.81, 6.36], [0.72, 9.25, 9.01], [3.63, 10.01, 7.38], [6.64, 5.73, 4.03], [7.82, 4.33, 7.62], [8.37, 4.71, 0.58], [8.73, 10.21, 0.3], [3.17, 5.88, 6.22], [1.95, 3.61, 3.39], [1.41, 6.58, 1.4], [3.23, 2.41, 8.02], [3.88, 0.94, 3.05], [4.28, 10.49, 10.61], [9.36, 6.83, 6.15], [2.18, 2.88, 0.37], [8.94, 8.66, 3.13]], "O": [[3.84, 3.24, 9.79], [1.57, 2.34, 6.95], [6.34, 3.44, 8.62], [0.43, 2.8, 4.45], [8.29, 0.71, 9.28], [7.61, 5.74, 5.97], [2.98, 7.43, 4.86], [2.31, 9.26, 10.53], [9.44, 5.73, 8.0], [4.68, 9.1, 9.13], [8.16, 4.71, 2.61], [10.22, 5.37, 0.55], [4.74, 6.19, 10.43], [5.83, 6.5, 2.27], [10.09, 0.62, 5.13], [1.42, 7.01, 9.97], [6.92, 3.24, 6.06], [0.79, 2.48, 1.88], [2.33, 8.56, 7.96], [5.32, 1.05, 1.56], [10.33, 8.46, 5.01], [10.35, 7.39, 2.32], [8.02, 9.76, 4.5], [1.6, 5.32, 7.52], [8.41, 6.93, 4.04], [2.29, 4.54, 5.1], [7.86, 8.23, 7.02], [10.56, 0.09, 7.77], [2.97, 0.56, 8.94], [6.45, 3.65, 0.85], [7.31, 8.94, 9.76], [5.66, 0.77, 9.47], [1.68, 0.23, 3.38], [0.97, 3.04, 9.39], [4.26, 6.65, 7.78], [6.71, 6.0, 8.27], [2.08, 8.46, 2.41], [7.67, 8.93, 1.65], [8.05, 1.41, 1.17], [2.1, 4.84, 0.34], [2.28, 10.09, 5.89], [10.2, 8.19, 7.6], [4.35, 1.3, 6.79], [3.31, 6.22, 2.24], [5.87, 7.79, 4.48], [8.35, 2.21, 3.69], [5.07, 5.57, 5.37], [8.7, 3.45, 9.62], [3.17, 2.18, 4.46], [4.08, 4.02, 7.11], [5.71, 1.33, 4.13], [9.99, 10.23, 2.17], [5.71, 3.93, 3.46], [9.45, 2.99, 7.06], [5.42, 9.29, 6.69], [1.01, 5.2, 2.8], [7.69, 0.35, 6.69], [7.74, 6.42, 10.62], [2.84, 0.85, 1.13], [0.14, 0.3, 10.42], [9.82, 8.59, 10.19], [10.29, 5.41, 5.19], [3.46, 3.25, 2.04], [4.25, 9.78, 3.79], [4.71, 8.84, 1.24]], "Sc": [[6.67, 10.15, 8.29], [1.66, 8.87, 4.44], [5.02, 4.93, 8.83], [8.36, 1.94, 5.66], [6.08, 9.91, 4.88], [5.02, 3.08, 5.42], [6.95, 2.18, 10.05], [0.69, 5.19, 9.39], [3.36, 7.57, 9.45], [4.63, 4.91, 1.44], [10.09, 1.51, 3.1], [6.29, 7.72, 0.55], [10.06, 1.81, 8.82], [1.46, 1.17, 5.37], [0.6, 4.01, 6.28], [8.57, 7.45, 9.01], [9.8, 5.64, 3.23], [6.04, 7.14, 6.69]]}}, "density": {"method": "The volume that VASP's r²SCAN+rVV10 gave after the learned potential's quench.", "known_error": "It was 4% from the measured density (root mean square) in 45 oxide glasses and dense films.", "g_per_cm3": 7.23}, "thermal_conductivity": {"method": "Calculated by the harmonic theory of Allen and Feldman, in r²SCAN+rVV10 without spin, by our plane-wave PAW DFT code. That relaxed the cell's atoms again at its volume, to 0.003 eV/Å, and found its force constants by perturbation theory, at 500 eV and Γ. They were interpolated to 4×4×4 wavevectors, with the long-ranged forces of the Born charges. A mode's diffusivity sums its couplings to the others by the heat flux, and we gave that sum's delta function a Gaussian's standard deviation of 1.1 meV, which is four spacings of the lower half of the modes. The modes have Bose–Einstein statistics, and the structure is frozen at every temperature. Anharmonicity, the long free paths of sound waves, any electrons' heat and a film's interfaces are left out.", "known_error": "It usually reads low, and it failed its check on films. For about 55 bulk oxide glasses at room temperature, it gave a median 0.8 of the measured value, and 0.65 to 1.1 for eight in ten. About a quarter of those were measured as diffusivities, which we multiplied by our own heat capacities. For 19 oxide and nitride films the median was 0.8 too, but that range was 0.5 to 1.6, and it predicted the changes between one laboratory's films no better than assuming none. In–Zn and In–Ga–Zn oxides read 0.45 to 0.75, and no oxide of Hf or Zr could be checked. Other temperatures are nearly unchecked, and the cold values can be much lower still, as Si₃N₄'s was at 100 K.", "at_300_k_w_per_m_k": 0.95, "along_x_y_and_z_at_300_k_w_per_m_k": [0.928, 0.963, 0.961], "by_temperature_w_per_m_k": {"100 K": 0.43, "150 K": 0.626, "200 K": 0.773, "250 K": 0.877, "300 K": 0.95, "400 K": 1.04, "500 K": 1.09, "600 K": 1.12}}, "dielectric_response": {"method": "Perturbation theory in r²SCAN+rVV10 by our DFT code, on a shifted 2×2×2 mesh, with the ions' part from the harmonic modes at Γ. One soft mode can dominate that part in a cell.", "known_error": "These weren't themselves checked against measurements. In 356 oxide cells both constants were a median 2% above those of a method in VASP, whose static constant erred by about 25% against measured oxides. That one was 1.6 to 1.8 times too high for five of nine films with much La or Zr, and only 0.4 to 0.6 of the four highest measured constants, those of Nb₂O₅, SrTa₂O₆, LaLuO₃ and a bismuth borate.", "electronic_dielectric_constant": 4.5, "static_dielectric_constant": 21.4, "mean_born_charges_e": {"Hf": 4.94, "O": -2.52, "Sc": 3.87}}, "run_times": ["r²SCAN+rVV10 relaxation, perturbation theory with a field and Allen–Feldman sums in our DFT code (102 atoms): 787 s on 16 vCPUs (AMD EPYC)."]}